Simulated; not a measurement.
{"formula": "IrPdBi6", "space_group": "R-3", "property": "Bader charges", "method": {"name": "r²SCAN+rVV10, with Bader's analysis of the density", "program": "our DFT code", "known_error": "In our tests on over 100 crystals, our DFT code's and VASP's mean charges of an element differed by 0.01 e in the median, and by about 0.3 e at most, in perchlorates, where our DFT code's match a calculation with all the electrons."}, "notes": ["A Bader charge is not an oxidation state: in a salt it's usually smaller, and in an alloy it also counts how the atoms share the space.", "Our own script averages the atoms' charges, and gives any maximum of the density on a bond between two like atoms of a non-metal or metalloid to those atoms.", "Electrons between the atoms, as in an electride, count as an atom's unless the density has a maximum there.", "The values leave out spin–orbit coupling."], "structure": {"cell": {"a": 6.671, "c": 17.061}, "sites": [["Ir", "3a", 0, 0, 0], ["Pd", "3b", 0, 0, 0.5], ["Bi", "18f", 0.0231, 0.3077, 0.7562]], "relaxed_in": "r²SCAN+rVV10", "starting_structure": "a calculated one from the Alexandria database"}, "values": {"mean_charges_e": {"Ir": -0.91, "Pd": -0.52, "Bi": 0.24}, "mean_basin_volumes_Å3": {"Ir": 23.4, "Pd": 21.7, "Bi": 29.0}}, "ground_state": {"method": "r²SCAN+rVV10", "program": "our DFT code", "energy_above_hull_meV_per_atom": 115, "magnetic_order": "none"}, "notes_on_the_results": {"notes": ["The remaining notes are on the crystal's structure and ground state.", "Spin–orbit coupling takes the ground state's density of states at the Fermi level from 0.51 to 0.64 per eV per atom."]}, "run_times": {"this_property": ["Our DFT code, r²SCAN+rVV10 single point with Bader charges (8 atoms, 432 k-points): 8 s on 16 vCPUs (AMD EPYC)."]}}